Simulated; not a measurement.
{"title": "an adsorbed NbOCl taking Cl from the terrace, and leaving as NbOCl₂, on Nb(110) with 1 Cl on the cell's terrace", "sort": "a metal adatom's uptake of a ligand, and its desorption", "process": "chemical etching, by neutral molecules or atoms in a vacuum, with no ions, light or solvent", "equation": "*NbOCl + *Cl → NbOCl₂(g)", "notation": "A star marks an atom or group that is bound to the metal, and (g) one molecule in the gas. The adatom is written with every ligand that touches it, whether or not that also touches the terrace.", "surface": "Nb(110), with one Nb adatom as *NbOCl, and 1 further Cl on the terrace in each cell (0.8 per nm²). A learned potential relaxed 240 arrangements, and DFT 3 of the lowest that have just those ligands on the adatom, a further Cl near it and a whole terrace. The lowest that kept those ligands and the terrace in DFT began the search for paths. But the energies count from a form that r²SCAN+rVV10 puts about 0.13 eV lower. It came from a later check, which compared the minima that DFT had already met with any new ones that a learned potential proposed and DFT relaxed, with the further Cl at any distance. Another may be lower still.", "series": [{"series": "A metal's adatom takes a ligand from the terrace and desorbs (the element that it takes: Cl; the atoms of that element that it already has: 1; its other ligands, which are O atoms: 1; the atoms of that element on the cell's terrace: 1)", "what_changes": "the metal and its face", "here": "Nb on Nb(110)"}, {"series": "A metal's adatom takes a ligand from the terrace and desorbs (the metal and its face: Nb on Nb(110); the atoms of that element that it already has: 1; its other ligands, which are O atoms: 1; the atoms of that element on the cell's terrace: 1)", "what_changes": "the element that it takes", "here": "Cl"}, {"series": "A metal's adatom takes a ligand from the terrace and desorbs (the metal and its face: Nb on Nb(110); the element that it takes: Cl; its other ligands, which are O atoms: 1; the atoms of that element on the cell's terrace: 1)", "what_changes": "the atoms of that element that it already has", "here": 1}, {"series": "A metal's adatom takes a ligand from the terrace and desorbs (the metal and its face: Nb on Nb(110); the element that it takes: Cl; the atoms of that element that it already has: 1; the atoms of that element on the cell's terrace: 1)", "what_changes": "its other ligands, which are O atoms", "here": 1}, {"series": "A metal's adatom takes a ligand from the terrace and desorbs (the metal and its face: Nb on Nb(110); the element that it takes: Cl; the atoms of that element that it already has: 1; its other ligands, which are O atoms: 1)", "what_changes": "the atoms of that element on the cell's terrace", "here": 1}], "method": {"slab": "The slab was cut from the bulk crystal, with 4 atomic layers. The lowest 2 are held at the bulk's places. For this record DFT relaxed all but the 32 held atoms of the slab's 68 (Nb₆₅OCl₂), in a periodic cell of 11.41 by 11.41 Å at 109° (1.23 nm²) that is 22.5 Å high.", "dft": "Plane-wave PAW DFT, with a cutoff of 540 eV (around which the plane waves fade out), a 3×3 mesh of k-points centred on Γ, Gaussian smearing of 0.2 eV and a dipole correction. Each gas is one molecule in a box, at the same cutoff. Structures were converged on r²SCAN+rVV10's own forces, to 0.03 eV/Å unless a doubt says otherwise, by our optimiser, in which a learned potential only chooses the next point. Each energy is then a single point with a search for lower electronic states, magnetic ones included. The values in rev-vdW-DF2 and RPBE are such single points on r²SCAN+rVV10's structures, and not those methods' own minima or saddles. RPBE has no dispersion term, so can put a state that dispersion binds, as it does a large adsorbed molecule, far too high.", "search": "Paths were searched with the potential PET-MAD (PET-MAD-S 1.6, learned from r²SCAN without spin), with D3(BJ) added. From 2 choices of reacting atoms it relaxed 94 poses with the bonds half made, tried to climb from 0 of them to saddles, and drove the bonds from 10 other starts, and found 10 paths, repeats included. The choices were of these sorts: with Cl pulled along the terrace; with Cl pulled off the terrace. 3 of the lowest paths were then tried in DFT. Each saddle has a negative curvature in DFT, and was followed down on both sides. A lower path, or another reaction altogether, may exist. Beside those counts, a second search from 20 new starts, with another learned potential, offered DFT one further path. The path from those searches leaves out a move of over 1 Å on the terrace. So a learned potential tried 339 hops, turns and uptakes, in search of a whole route, with any minima that the terrace's symmetry or an exchange of like atoms relates taken as one. DFT sized 2 routes, by a few steps of relaxation at new minima, and across the proposed modes of new saddles. The record gives the best that DFT then followed, with each saddle converged and followed down on both sides. Not every saddle's vibrations were calculated, and at those without, only a few directions were tested for a second negative curvature.", "zero_point_terms": "They are harmonic, from the vibrations of 7 atoms at and around the reacting bonds, with all the others held.", "warnings": "The optimiser's points go through the program's interface for dynamics, which can warn of a trajectory's energy whenever the search jumps to an unrelated structure. A real change of electronic state at a given structure shows against its single point, and is then listed as a doubt."}, "known_errors": ["This sort of step hasn't been checked against measurements. In a related check of 14 measured bonds of H, O, Cl and I atoms to metals, r²SCAN+rVV10 overbound by a mean 12% (28% in the four with a halogen), where RPBE erred by 5%.", "In 25 such steps whose site and path were searched again, from other seeds and harder, the barrier moved by a mean 0.09 eV (16%). It fell by 0.1 to 0.2 eV in four, and rose by 0.1 to 0.5 eV in six. ", "Energies are electronic ones, extrapolated to no smearing, with no zero-point, thermal or entropy terms and no spin–orbit coupling. They hold for this slab and coverage, and the slab's size wasn't varied for this case.", "The adatom stands for one that a step edge, an ion or earlier etching has supplied, and the cost of making it isn't included. Real metals often etch through a thicker reacted layer, or as dimers and trimers, which weren't calculated."], "doubts": ["The leaving molecule has an open shell, for which semilocal DFT without spin–orbit coupling is less sure. That bears only on the energies to the gas."], "reacting_bonds": {"mechanism_searched": "The adatom binds one more Cl, which may also stay bound to the terrace. The path ends at the adsorbed NbOCl₂, if that has a minimum, and the desorption is then given only as an energy.", "bonds_to_form": ["Nb65–Cl68"], "bonds_free_to_break_or_stay": ["Nb54–Cl68", "Nb58–Cl68", "Nb59–Cl68"]}, "outcome": "5 saddles were found on the path. The step's largest rise is from the surface before the step to the products apart. At the path's end the new ligand is on 3 terrace atoms.", "values": [{"quantity": "barrier", "definition": "The energy of saddle 5 less that of the surface before the step. It's the path's largest rise from a minimum to a later saddle.", "eV": {"r²SCAN+rVV10": 0.55, "rev-vdW-DF2": 0.49, "RPBE": 0.54}, "agreement": "The slab's 2 methods with dispersion span 0.06 eV, or 11% of r²SCAN+rVV10's value.", "zero_point_term_to_add_eV": {"r²SCAN+rVV10": 0.0}}, {"quantity": "reverse barrier", "definition": "The energy of saddle 5 less that of the path's end. It's the largest such rise on the way back from the path's end, from a minimum that has the new bond, and before any clearly lower one that lacks it.", "eV": {"r²SCAN+rVV10": 0.11, "rev-vdW-DF2": 0.09, "RPBE": 0.08}, "agreement": "The slab's 2 methods with dispersion span 0.02 eV, or 18% of r²SCAN+rVV10's value.", "zero_point_term_to_add_eV": {"r²SCAN+rVV10": -0.01}}, {"quantity": "largest rise", "definition": "Each method's own largest rise from one state to a later one, between the reactants and the products, among the states that it calculated. In r²SCAN+rVV10 it's from the surface before the step to the products apart.", "eV": {"r²SCAN+rVV10": 6.11, "rev-vdW-DF2": 5.57, "RPBE": 3.76}, "agreement": "The slab's 2 methods with dispersion span 0.54 eV, or 9% of r²SCAN+rVV10's value.", "zero_point_term_to_add_eV": {"r²SCAN+rVV10": -0.03}}, {"quantity": "reaction energy", "definition": "The energy of the products apart less that of the surface before the step. It's negative where the step releases energy. The surface after was relaxed from an earlier path's end, and may not be in its lowest form.", "eV": {"r²SCAN+rVV10": 6.11, "rev-vdW-DF2": 5.57, "RPBE": 3.76}, "agreement": "The slab's 2 methods with dispersion agree on the sign, and span 0.54 eV, or 9% of r²SCAN+rVV10's value. RPBE, without dispersion, has the same sign as r²SCAN+rVV10.", "zero_point_term_to_add_eV": {"r²SCAN+rVV10": -0.03}}, {"quantity": "reaction energy before anything leaves", "definition": "The energy of the path's end less that of the surface before the step. The path's end may not be the adsorbed product's lowest form.", "eV": {"r²SCAN+rVV10": 0.44, "rev-vdW-DF2": 0.4, "RPBE": 0.46}, "agreement": "The slab's 2 methods with dispersion agree on the sign, and span 0.04 eV, or 9% of r²SCAN+rVV10's value. RPBE, without dispersion, has the same sign as r²SCAN+rVV10.", "zero_point_term_to_add_eV": {"r²SCAN+rVV10": 0.0}}, {"quantity": "desorption energy of what leaves", "definition": "The energy of the products apart less that of the path's end. It includes the surface's relaxation afterwards, and no barrier to it was searched for. The path's end may not be the adsorbed product's lowest form.", "eV": {"r²SCAN+rVV10": 5.67, "rev-vdW-DF2": 5.18, "RPBE": 3.3}, "agreement": "The slab's 2 methods with dispersion agree on the sign, and span 0.49 eV, or 9% of r²SCAN+rVV10's value. RPBE, without dispersion, has the same sign as r²SCAN+rVV10.", "zero_point_term_to_add_eV": {"r²SCAN+rVV10": -0.04}}], "rate_constants": {"about": "log₁₀ of rates in s⁻¹ over one saddle at one site, by harmonic transition-state theory. Each takes its method's energies, and r²SCAN+rVV10's quantum vibrations of the atoms that the zero-point terms cover, with those under 50 cm⁻¹ raised to that. The spread is that of the methods with dispersion. It isn't the whole error, since tunnelling, other paths, anharmonic motion and the other atoms' entropy are left out. None is given where a barrier is too low for the theory, or from a molecule that the method binds by under 3kT. They haven't been checked against measurements, and aren't rates of growth or etching.", "tables": [{"of": "From the surface before the step over saddle 5. The products lie above this saddle, so the whole step can be far slower.", "rates": [{"celsius": 25, "log10_per_second": {"r²SCAN+rVV10": 3.1, "rev-vdW-DF2": 4.1, "RPBE": 3.3}, "spread_in_decades": 1.0}, {"celsius": 250, "log10_per_second": {"r²SCAN+rVV10": 7.1, "rev-vdW-DF2": 7.7, "RPBE": 7.2}, "spread_in_decades": 0.6}, {"celsius": 600, "log10_per_second": {"r²SCAN+rVV10": 9.2, "rev-vdW-DF2": 9.6, "RPBE": 9.3}, "spread_in_decades": 0.4}]}, {"of": "Backwards from the path's end over saddle 5.", "rates": [{"celsius": 25, "log10_per_second": {"r²SCAN+rVV10": 10.8, "rev-vdW-DF2": 11.1, "RPBE": 11.3}, "spread_in_decades": 0.3}, {"celsius": 250, "log10_per_second": {"r²SCAN+rVV10": 11.6, "rev-vdW-DF2": 11.7, "RPBE": 11.9}, "spread_in_decades": 0.1}, {"celsius": 600, "log10_per_second": {"r²SCAN+rVV10": 12.0, "rev-vdW-DF2": 12.1, "RPBE": 12.2}, "spread_in_decades": 0.1}]}]}, "notes": ["Where two minima follow each other on the path, the saddle between them wasn't located. They can differ in conformation or in bonding.", "A separate search found no form of the adsorbed product that lies more than 0.05 eV below the path's end in r²SCAN+rVV10."], "states": {"about": "All of these are r²SCAN+rVV10's, unless a key names another method. An atom's number is its place in the cell, and a bonded neighbour is any atom within about 1.3 times the sum of the covalent radii, which at a saddle can be a mere contact. Energies count from the surface before the step, with any arriving gas far away. An imaginary wavenumber is from DFT's curvature along a direction that the optimiser's model gave, so its size is a lower limit. Atoms' moments are Hirshfeld's. Where a molecule has no bound empty level, its LUMO is a state of its box. A d band's centre is taken from 10 eV below the Fermi level to 5 eV above. The dipole is the whole cell's, and is positive where its positive end is on top.", "in_order": [{"state": "the surface before the step", "is": "a minimum", "energy_eV": 0.0, "lengths_Å": {"Nb65–Cl68": 5.2, "Nb54–Cl68": 4.25, "Nb58–Cl68": 2.55, "Nb59–Cl68": 2.69}, "bonded_neighbours_Å": {"Nb54": "O66 2.26, 11 Nb at 2.50 to 3.31", "Nb58": "Cl68 2.55, 10 Nb at 2.77 to 3.46", "Nb59": "Cl68 2.69, 10 Nb at 2.77 to 3.27", "Nb65": "O66 2.07, Nb54 2.50, Nb49 2.58, Nb50 2.94, Nb53 3.16, Cl67 2.59", "Cl68": "Nb58 2.55, Nb63 2.55, Nb59 2.69"}, "bader_charges_e": {"Nb54": 0.2, "Nb58": 0.14, "Nb59": 0.12, "Nb65": 0.54, "Cl68": -0.74}, "work_function_eV": 4.04, "d_band_centres_from_the_fermi_level_eV": {"Nb54": 0.71, "Nb58": 0.6, "Nb59": 0.7, "Nb65": 0.41}, "dipole_e_Å": 0.46}, {"state": "the path's start", "is": "a minimum", "energy_eV": 0.0, "lengths_Å": {"Nb65–Cl68": 5.2, "Nb54–Cl68": 4.25, "Nb58–Cl68": 2.55, "Nb59–Cl68": 2.69}}, {"state": "saddle 1", "is": "a saddle", "energy_eV": 0.45, "lengths_Å": {"Nb65–Cl68": 4.75, "Nb54–Cl68": 4.29, "Nb58–Cl68": 2.55, "Nb59–Cl68": 2.7}, "angles_deg": {"Nb54–Cl68–Nb65": 30, "Nb58–Cl68–Nb65": 60, "Nb59–Cl68–Nb65": 68}, "imaginary_wavenumber_per_cm": 81, "bonded_neighbours_Å": {"Nb54": "11 Nb at 2.39 to 3.30", "Nb58": "Cl68 2.55, 10 Nb at 2.75 to 3.46", "Nb59": "Cl68 2.70, 10 Nb at 2.76 to 3.32", "Nb65": "O66 2.07, Nb54 2.39, Nb50 2.90, Nb49 2.94, Nb53 3.34, Nb55 3.56, Cl67 2.52", "Cl68": "Nb63 2.55, Nb58 2.55, Nb59 2.70"}, "bader_charges_e": {"Nb54": -0.1, "Nb58": 0.17, "Nb59": 0.14, "Nb65": 0.68, "Cl68": -0.74}, "work_function_eV": 4.12, "dipole_e_Å": 0.4, "other_bonds_since_the_reactants": "Nb52–Cl67 and Nb54–O66 parted"}, {"state": "intermediate 1", "is": "a minimum", "energy_eV": 0.17, "lengths_Å": {"Nb65–Cl68": 4.87, "Nb54–Cl68": 4.24, "Nb58–Cl68": 2.56, "Nb59–Cl68": 2.67}, "other_bonds_since_the_reactants": "Nb51–O66 and Nb55–Nb65 formed, and Nb49–Nb65, Nb52–Cl67, Nb53–Nb65 and Nb54–O66 parted"}, {"state": "intermediate 2", "is": "a minimum", "energy_eV": 0.29, "lengths_Å": {"Nb65–Cl68": 5.05, "Nb54–Cl68": 4.17, "Nb58–Cl68": 2.57, "Nb59–Cl68": 2.65}, "other_bonds_since_the_reactants": "Nb51–O66, Nb54–Cl67 and Nb55–Nb65 formed, and Nb49–Nb65, Nb52–Cl67, Nb53–Nb65 and Nb54–O66 parted"}, {"state": "saddle 2", "is": "a saddle", "energy_eV": 0.46, "lengths_Å": {"Nb65–Cl68": 5.34, "Nb54–Cl68": 4.18, "Nb58–Cl68": 2.56, "Nb59–Cl68": 2.66}, "angles_deg": {"Nb54–Cl68–Nb65": 29, "Nb58–Cl68–Nb65": 71, "Nb59–Cl68–Nb65": 62}, "imaginary_wavenumber_per_cm": 125, "bonded_neighbours_Å": {"Nb54": "11 Nb at 2.64 to 3.31, Cl67 2.73", "Nb58": "Cl68 2.56, 10 Nb at 2.65 to 3.40", "Nb59": "Cl68 2.66, 10 Nb at 2.78 to 3.33", "Nb65": "O66 1.97, Nb50 2.47, Nb54 2.64, Nb55 3.06, Nb49 3.49, Cl67 2.59", "Cl68": "Nb58 2.56, Nb63 2.57, Nb59 2.66"}, "bader_charges_e": {"Nb54": 0.2, "Nb58": 0.12, "Nb59": 0.12, "Nb65": 0.69, "Cl68": -0.74}, "work_function_eV": 4.1, "dipole_e_Å": 0.42, "other_bonds_since_the_reactants": "Nb51–O66, Nb54–Cl67 and Nb55–Nb65 formed, and Nb49–Nb65, Nb50–O66, Nb52–Cl67, Nb53–Nb65 and Nb54–O66 parted"}, {"state": "intermediate 3", "is": "a minimum", "energy_eV": 0.29, "lengths_Å": {"Nb65–Cl68": 5.58, "Nb54–Cl68": 4.21, "Nb58–Cl68": 2.55, "Nb59–Cl68": 2.68}, "other_bonds_since_the_reactants": "Nb51–Nb65, Nb51–O66, Nb54–Cl67 and Nb55–Nb65 formed, and Nb49–Nb65, Nb50–O66, Nb52–Cl67, Nb53–Nb65 and Nb54–O66 parted"}, {"state": "saddle 3", "is": "a saddle", "energy_eV": 0.46, "lengths_Å": {"Nb65–Cl68": 5.42, "Nb54–Cl68": 4.46, "Nb58–Cl68": 2.54, "Nb59–Cl68": 3.09}, "angles_deg": {"Nb54–Cl68–Nb65": 148, "Nb58–Cl68–Nb65": 113, "Nb59–Cl68–Nb65": 131}, "imaginary_wavenumber_per_cm": 75, "bonded_neighbours_Å": {"Nb54": "Cl67 2.60, 11 Nb at 2.79 to 3.43", "Nb58": "Cl68 2.54, 10 Nb at 2.77 to 3.46", "Nb59": "10 Nb at 2.78 to 3.30, Cl68 3.09", "Nb65": "O66 2.03, Nb50 2.43, Nb55 2.78, Nb54 2.94, Nb51 3.02, Cl67 2.92", "Cl68": "Nb63 2.54, Nb58 2.54, Nb62 2.77, Nb59 3.09"}, "bader_charges_e": {"Nb54": 0.21, "Nb58": 0.1, "Nb59": 0.02, "Nb65": 0.54, "Cl68": -0.73}, "work_function_eV": 4.09, "dipole_e_Å": 0.42, "other_bonds_since_the_reactants": "Nb51–Nb65, Nb51–O66, Nb54–Cl67 and Nb55–Nb65 formed, and Nb49–Nb65, Nb50–O66, Nb52–Cl67, Nb53–Nb65 and Nb54–O66 parted"}, {"state": "intermediate 4", "is": "a minimum", "energy_eV": 0.12, "lengths_Å": {"Nb65–Cl68": 5.41, "Nb54–Cl68": 4.52, "Nb58–Cl68": 2.56, "Nb59–Cl68": 3.18}, "bonded_neighbours_Å": {"Nb54": "Cl67 2.63, 11 Nb at 2.74 to 3.40", "Nb58": "Cl68 2.56, 10 Nb at 2.74 to 3.45", "Nb59": "10 Nb at 2.75 to 3.30", "Nb65": "O66 2.06, Nb55 2.52, Nb50 2.57, Nb51 2.94, Nb54 3.19, Cl67 2.58", "Cl68": "Nb63 2.55, Nb58 2.56, Nb62 2.72"}, "bader_charges_e": {"Nb54": 0.16, "Nb58": 0.08, "Nb59": 0.01, "Nb65": 0.54, "Cl68": -0.74}, "work_function_eV": 4.06, "dipole_e_Å": 0.45, "other_bonds_since_the_reactants": "Nb50–Cl67, Nb51–Nb65, Nb51–O66, Nb54–Cl67, Nb55–Nb65 and Nb56–O66 formed, and Nb49–Nb65, Nb50–O66, Nb52–Cl67, Nb53–Nb65, Nb53–Cl67, Nb54–Nb65 and Nb54–O66 parted"}, {"state": "saddle 4", "is": "a saddle", "energy_eV": 0.53, "lengths_Å": {"Nb65–Cl68": 4.39, "Nb54–Cl68": 3.35, "Nb58–Cl68": 2.52, "Nb59–Cl68": 2.53}, "angles_deg": {"Nb54–Cl68–Nb65": 46, "Nb58–Cl68–Nb65": 102, "Nb59–Cl68–Nb65": 74}, "imaginary_wavenumber_per_cm": 89, "bonded_neighbours_Å": {"Nb54": "Cl67 2.62, 11 Nb at 2.81 to 3.39", "Nb58": "Cl68 2.52, 10 Nb at 2.74 to 3.37", "Nb59": "Cl68 2.53, 10 Nb at 2.74 to 3.32", "Nb65": "O66 2.06, Nb55 2.52, Nb50 2.57, Nb51 2.93, Nb54 3.17, Cl67 2.58", "Cl68": "Nb58 2.52, Nb59 2.53"}, "bader_charges_e": {"Nb54": 0.26, "Nb58": 0.16, "Nb59": 0.18, "Nb65": 0.55, "Cl68": -0.72}, "work_function_eV": 4.1, "dipole_e_Å": 0.42, "other_bonds_since_the_reactants": "Nb50–Cl67, Nb51–Nb65, Nb51–O66, Nb54–Cl67, Nb55–Nb65 and Nb56–O66 formed, and Nb49–Nb65, Nb50–O66, Nb52–Cl67, Nb53–Nb65, Nb53–Cl67, Nb54–Nb65, Nb54–O66 and Nb63–Cl68 parted"}, {"state": "intermediate 5", "is": "a minimum", "energy_eV": 0.33, "lengths_Å": {"Nb65–Cl68": 3.81, "Nb54–Cl68": 2.64, "Nb58–Cl68": 2.55, "Nb59–Cl68": 2.57}, "other_bonds_since_the_reactants": "Nb50–Cl67, Nb51–Nb65, Nb51–O66, Nb54–Cl67, Nb55–Nb65 and Nb56–O66 formed, and Nb49–Nb65, Nb50–O66, Nb52–Cl67, Nb53–Nb65, Nb53–Cl67, Nb54–Nb65, Nb54–O66 and Nb63–Cl68 parted"}, {"state": "saddle 5", "is": "a saddle", "energy_eV": 0.55, "lengths_Å": {"Nb65–Cl68": 3.17, "Nb54–Cl68": 2.58, "Nb58–Cl68": 3.05, "Nb59–Cl68": 2.53}, "angles_deg": {"Nb54–Cl68–Nb65": 68, "Nb58–Cl68–Nb65": 129, "Nb59–Cl68–Nb65": 110}, "imaginary_wavenumber_per_cm": 99, "bonded_neighbours_Å": {"Nb54": "Cl68 2.58, Cl67 2.66, 11 Nb at 2.83 to 3.46", "Nb58": "10 Nb at 2.72 to 3.32, Cl68 3.05", "Nb59": "Cl68 2.53, 10 Nb at 2.63 to 3.46", "Nb65": "O66 2.08, Nb50 2.54, Nb55 2.57, Nb51 2.86, Nb54 3.25, Cl67 2.58", "Cl68": "Nb59 2.53, Nb54 2.58, Nb55 3.02, Nb58 3.05"}, "bader_charges_e": {"Nb54": 0.33, "Nb58": 0.0, "Nb59": 0.07, "Nb65": 0.61, "Cl68": -0.74}, "work_function_eV": 4.06, "dipole_e_Å": 0.44, "other_bonds_since_the_reactants": "Nb50–Cl67, Nb51–Nb65, Nb51–O66, Nb54–Cl67, Nb55–Nb65, Nb55–Cl68 and Nb56–O66 formed, and Nb49–Nb65, Nb50–O66, Nb52–Cl67, Nb53–Nb65, Nb53–Cl67, Nb54–Nb65, Nb54–O66 and Nb63–Cl68 parted"}, {"state": "the path's end", "is": "a minimum", "energy_eV": 0.44, "lengths_Å": {"Nb65–Cl68": 2.66, "Nb54–Cl68": 2.67, "Nb58–Cl68": 3.66, "Nb59–Cl68": 2.64}, "bonded_neighbours_Å": {"Nb54": "Cl67 2.67, Cl68 2.67, 11 Nb at 2.83 to 3.46", "Nb58": "10 Nb at 2.71 to 3.32", "Nb59": "Cl68 2.64, 10 Nb at 2.66 to 3.35", "Nb65": "O66 2.09, Nb50 2.56, Nb55 2.57, Nb51 2.87, Nb54 3.27, Cl67 2.61, Cl68 2.66", "Cl68": "Nb59 2.64, Nb65 2.66, Nb54 2.67, Nb55 2.68"}, "bader_charges_e": {"Nb54": 0.3, "Nb58": -0.09, "Nb59": 0.05, "Nb65": 0.71, "Cl68": -0.75}, "work_function_eV": 4.08, "dipole_e_Å": 0.43, "other_bonds_since_the_reactants": "Nb50–Cl67, Nb51–Nb65, Nb51–O66, Nb54–Cl67, Nb55–Nb65, Nb55–Cl68 and Nb56–O66 formed, and Nb49–Nb65, Nb50–O66, Nb52–Cl67, Nb53–Nb65, Nb53–Cl67, Nb54–Nb65, Nb54–O66 and Nb63–Cl68 parted"}, {"state": "the surface after the step", "is": "a minimum", "bonded_neighbours_Å": {"Nb54": "10 Nb at 2.78 to 3.30", "Nb58": "10 Nb at 2.77 to 3.30", "Nb59": "10 Nb at 2.77 to 3.29"}, "bader_charges_e": {"Nb54": -0.11, "Nb58": -0.11, "Nb59": -0.11}, "work_function_eV": 4.67, "dipole_e_Å": 0.04}, {"state": "the leaving gas", "is": "a molecule of NbOCl₂", "lengths_Å": {"Nb65–Cl68": 2.3}, "bonded_neighbours_Å": {"Nb65": "O66 1.69, Cl68 2.30, Cl67 2.30", "Cl68": "Nb65 2.30"}, "bader_charges_e": {"Nb65": 2.05, "Cl68": -0.59}, "moments_muB": {"molecule": 1.0, "Nb65": 0.99}, "homo_lumo_gap_eV": {"r²SCAN+rVV10": 1.82}}]}, "structures": {"about": "Positions in Å of the reacting groups and the atoms that hold them, with the vacuum along +z. The minima and saddles are r²SCAN+rVV10's. The slab is periodic in its plane, so two bonded atoms may be printed a cell apart.", "the path's start": "Nb49 3.77 5.43 12.92; Nb50 2.81 8.13 12.90; Nb51 1.79 10.88 12.91; Nb52 0.95 13.39 12.96; Nb53 6.80 5.35 12.96; Nb54 5.82 8.03 12.78; Nb55 4.75 10.64 13.05; Nb56 3.89 13.37 12.94; Nb58 8.58 7.97 12.99; Nb59 7.58 10.79 12.96; Nb62 -0.06 8.10 12.93; Nb63 -0.93 10.86 12.96; Nb65 4.75 6.94 14.76; O66 4.30 8.89 14.22; Cl67 5.31 4.42 14.90; Cl68 9.18 9.65 14.80", "saddle 1": "Nb49 3.81 5.53 12.97; Nb50 2.79 8.10 12.90; Nb51 1.80 10.86 12.95; Nb52 0.94 13.44 12.93; Nb53 6.78 5.39 13.02; Nb54 5.86 8.09 12.62; Nb55 4.71 10.68 13.06; Nb56 3.85 13.38 12.94; Nb58 8.62 7.96 12.99; Nb59 7.55 10.78 13.00; Nb62 -0.04 8.09 12.93; Nb63 -0.93 10.87 12.97; Nb65 4.94 7.56 14.76; O66 3.81 9.24 14.33; Cl67 5.30 5.10 15.16; Cl68 9.21 9.65 14.81", "saddle 2": "Nb49 3.79 5.42 13.02; Nb50 2.75 7.96 12.72; Nb51 1.77 10.82 13.01; Nb52 0.91 13.44 12.91; Nb53 6.81 5.30 12.92; Nb54 5.74 8.09 12.94; Nb55 4.72 10.68 12.99; Nb56 3.79 13.46 12.87; Nb58 8.66 7.96 12.98; Nb59 7.55 10.76 12.98; Nb62 -0.10 8.07 12.91; Nb63 -0.99 10.87 12.98; Nb65 3.94 8.38 14.85; O66 3.25 10.17 14.39; Cl67 5.43 6.27 14.95; Cl68 9.12 9.66 14.84", "saddle 3": "Nb49 3.80 5.32 13.03; Nb50 2.79 8.01 12.74; Nb51 1.87 10.76 12.96; Nb52 0.85 13.51 12.89; Nb53 6.72 5.30 12.98; Nb54 5.79 8.11 12.95; Nb55 4.86 10.73 12.82; Nb56 3.81 13.36 13.03; Nb58 8.58 7.95 12.96; Nb59 7.64 10.74 12.95; Nb62 -0.06 8.09 12.99; Nb63 -0.99 10.88 12.96; Nb65 3.67 9.10 14.72; O66 3.35 11.06 14.35; Cl67 5.11 6.56 14.93; Cl68 9.67 9.32 14.81", "saddle 4": "Nb49 3.82 5.35 12.94; Nb50 2.82 8.13 12.91; Nb51 1.82 10.85 12.90; Nb52 0.82 13.57 12.90; Nb53 6.77 5.30 12.92; Nb54 5.80 8.04 12.97; Nb55 4.85 10.76 12.78; Nb56 3.77 13.35 13.04; Nb58 8.67 7.95 12.99; Nb59 7.65 10.79 13.01; Nb62 -0.01 8.07 12.92; Nb63 -1.03 10.82 12.92; Nb65 3.75 9.66 14.77; O66 3.33 11.60 14.23; Cl67 4.31 7.15 14.94; Cl68 8.12 9.34 15.02", "saddle 5": "Nb49 3.81 5.33 12.94; Nb50 2.78 8.10 12.89; Nb51 1.84 10.86 12.90; Nb52 0.82 13.58 12.91; Nb53 6.74 5.30 12.92; Nb54 5.76 7.95 13.01; Nb55 4.87 10.73 12.86; Nb56 3.79 13.32 13.04; Nb58 8.65 8.01 12.96; Nb59 7.73 10.80 12.95; Nb62 -0.04 8.10 12.94; Nb63 -1.05 10.83 12.91; Nb65 3.58 9.59 14.78; O66 3.33 11.58 14.24; Cl67 4.18 7.09 14.96; Cl68 6.75 9.46 14.86", "the path's end": "Nb49 3.82 5.33 12.94; Nb50 2.78 8.10 12.89; Nb51 1.84 10.85 12.90; Nb52 0.81 13.58 12.91; Nb53 6.74 5.31 12.94; Nb54 5.82 7.98 13.04; Nb55 4.83 10.74 12.85; Nb56 3.78 13.33 13.04; Nb58 8.68 8.00 12.92; Nb59 7.71 10.74 12.95; Nb62 -0.02 8.11 12.94; Nb63 -1.04 10.82 12.92; Nb65 3.59 9.60 14.80; O66 3.32 11.59 14.25; Cl67 4.20 7.07 14.96; Cl68 6.23 9.81 14.94"}, "run_times": ["search for an adatom's site with the learned potential PET-MAD and D3(BJ), 2 runs (68 atoms): 401 to 470 s each on 16 vCPUs (AMD EPYC).", "r²SCAN+rVV10 relaxation, with the learned potential PET-MAD choosing the steps, 10 runs (64 to 68 atoms): 174 to 356 s each on 16 vCPUs (AMD EPYC, AMD EPYC 9755, Intel Xeon).", "r²SCAN+rVV10 single point, with a search for lower electronic states, 25 runs (64 to 68 atoms): 585 to 1,957 s each on 16 vCPUs (AMD EPYC, AMD EPYC 9755, Intel Xeon, Intel Xeon 6975P-C, Intel Xeon Platinum 8488C).", "r²SCAN+rVV10 relaxations of a molecule in the DFT code, from several shapes and spins (4 atoms): 464 s on 8 vCPUs (AMD EPYC).", "search for the step's paths with the learned potential PET-MAD and D3(BJ) (68 atoms): 1,223 s on 16 vCPUs (AMD EPYC).", "starts for a second search with the learned potential PET-MAD and D3(BJ) (68 atoms): 409 s on 8 vCPUs (AMD EPYC).", "searches for saddles and their ends with a learned potential, and not DFT, 8 runs (68 atoms): 25 to 152 s each on one shared H100.", "single points on a second search's paths with the learned potential PET-MAD and D3(BJ) (68 atoms): 50 s on 4 vCPUs (AMD EPYC).", "r²SCAN+rVV10 search for saddles and their ends in the DFT code, with the learned potential PET-MAD choosing the steps, 2 runs (68 atoms): 8,322 to 18,940 s each on 16 vCPUs (AMD EPYC, AMD EPYC 9755).", "r²SCAN+rVV10 relaxation of a molecule in the DFT code, with the learned potential PET-MAD choosing the steps, 2 runs (4 atoms): 92 to 259 s each on 8 vCPUs (AMD EPYC, Intel Xeon).", "r²SCAN+rVV10 single point of a molecule in the DFT code, with a search for lower electronic states, 2 runs (4 atoms): 44 to 165 s each on 8 vCPUs (AMD EPYC, Intel Xeon).", "rev-vdW-DF2 single point of a molecule in the DFT code, with a search for lower electronic states (4 atoms): 282 s on 8 vCPUs (Intel Xeon).", "RPBE single point of a molecule in the DFT code, with a search for lower electronic states (4 atoms): 219 s on 8 vCPUs (Intel Xeon).", "rev-vdW-DF2 single point, with a search for lower electronic states, 4 runs (68 atoms): 287 to 1,014 s each on 16 vCPUs (AMD EPYC, AMD EPYC 9755, Intel Xeon Platinum 8375C).", "RPBE single point, with a search for lower electronic states, 4 runs (68 atoms): 580 to 963 s each on 16 vCPUs (AMD EPYC 9755, Intel Xeon).", "rev-vdW-DF2 single points on 4 structures in the DFT code, with a search for lower electronic states (68 atoms): 1,863 s on 16 vCPUs (Intel Xeon 6975P-C).", "RPBE single points on 4 structures in the DFT code, with a search for lower electronic states (68 atoms): 1,187 s on 16 vCPUs (AMD EPYC).", "r²SCAN+rVV10 force constants by finite differences in the DFT code, 10 runs (64 to 68 atoms): 578 to 4,088 s each on 16 vCPUs (AMD EPYC, AMD EPYC 9755, Intel Xeon, Intel Xeon 6975P-C).", "r²SCAN+rVV10 force constants by finite differences in the DFT code (4 atoms): 867 s on 8 vCPUs (Intel Xeon).", "relaxations with a learned potential, and not DFT (68 atoms): 1 s on one shared H100.", "r²SCAN+rVV10 rough relaxation of a proposed saddle across its mode in the DFT code, with the learned potential PET-MAD choosing the steps, 10 runs (68 atoms): 155 to 413 s each on 16 vCPUs (AMD EPYC 9755, Intel Xeon 6975P-C).", "r²SCAN+rVV10 rough relaxation of a proposed minimum in the DFT code, with the learned potential PET-MAD choosing the steps, 8 runs (68 atoms): 129 to 519 s each on 16 vCPUs (AMD EPYC 9755, Intel Xeon 6975P-C).", "rev-vdW-DF2 single points on 6 structures in the DFT code, with a search for lower electronic states (68 atoms): 3,110 s on 16 vCPUs (AMD EPYC 9755).", "RPBE single points on 6 structures in the DFT code, with a search for lower electronic states (68 atoms): 3,564 s on 16 vCPUs (AMD EPYC 9755)."]}